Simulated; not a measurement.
{"formula": "LaNi2Bi2", "space_group": "P4/nmm", "property": "electric field gradients and quadrupole couplings", "method": {"name": "r²SCAN", "program": "our DFT code", "known_error": "In our tests on 74 crystals, 83 quadrupole couplings of various elements lay typically 10% from the measured ones, and within 25% four times in five, though small ones can be far off."}, "notes": ["The gradients are for atoms at rest. Vzz is the tensor's principal value of largest size. A coupling is the size of eQVzz/h, for the isotope's tabulated quadrupole moment Q (Stone, IAEA, INDC(NDS)-0833, 2021, and for Bi arXiv:2503.19488). A site's number counts its element's sites in the structure's order. The gradients are calculated with harder PAW data than usual, which can change the gradients at elements other than Bi by about a tenth.", "Spin–orbit coupling is left out, which can move the gradients at and beside Bi. In our tests it moved some heavy elements' by next to nothing, and Bi's in Bi₂Se₃ by over half."], "caution": "Some of these results are doubtful; see the notes after them.", "values": {"sites": {"La": {"Vzz_1e21_V_per_m2": 0.61, "asymmetry": 0.0, "isotope": "139La", "quadrupole_coupling_size_MHz": 3.05, "highest_NQR_line_MHz": 0.653}, "Ni1": {"Vzz_1e21_V_per_m2": -0.34, "asymmetry": 0.0, "isotope": "61Ni", "quadrupole_coupling_size_MHz": 1.33, "highest_NQR_line_MHz": 0.663}, "Ni2": {"Vzz_1e21_V_per_m2": -0.63, "asymmetry": 0.0, "isotope": "61Ni", "quadrupole_coupling_size_MHz": 2.46, "highest_NQR_line_MHz": 1.23}, "Bi1": {"Vzz_1e21_V_per_m2": -36.4, "asymmetry": 0.0, "Vzz_axis": "along c", "isotope": "209Bi", "quadrupole_coupling_size_MHz": 371, "highest_NQR_line_MHz": 61.9}, "Bi2": {"Vzz_1e21_V_per_m2": -1.43, "asymmetry": 0.0, "Vzz_axis": "along c (towards a neighbouring Ni)", "isotope": "209Bi", "quadrupole_coupling_size_MHz": 14.6, "highest_NQR_line_MHz": 2.43}}}, "structure": {"origin_choice": 2, "cell": {"a": 4.662, "c": 10.135}, "sites": [["La", "2c", 0.25, 0.25, 0.232], ["Ni", "2a", 0.75, 0.25, 0], ["Ni", "2c", 0.25, 0.25, 0.6219], ["Bi", "2b", 0.75, 0.25, 0.5], ["Bi", "2c", 0.25, 0.25, 0.8752]], "relaxed_in": "r²SCAN", "starting_structure": "a calculated one from the Alexandria database"}, "ground_state": {"method": "r²SCAN", "program": "our DFT code", "energy_above_hull_meV_per_atom": 92, "magnetic_order": "none"}, "notes_on_the_results": {"notes": ["At Bi2, a coarser mesh of k-points changes the gradient by 9%.", "By Löwdin's projections, Bi1's p orbital along the axis of Vzz holds 1.30 electrons, and the two across it 1.09 each on average; Bi2's p orbital along the axis of Vzz holds 1.24 electrons, and the two across it 1.25 each on average. These counts move charge from anions to cations, so they compare only between sites with like neighbours, and to about 0.03 electron. In our tests such counts followed large changes of a gradient, but not always those of about 10%.", "The gradient at Ni1 and Ni2 is less sure than the known error says. In our repeats of gradients over 0.3 × 10²¹ V/m² that passed our other checks, our DFT code's and VASP's sizes differed by over a quarter at 17 of 48 sites of Ni and 12 of 44 of Ir, against 4% of all others.", "At La, Ni1 and Ni2, a coarser mesh of k-points may change the gradient by up to a quarter, or by 0.04 × 10²¹ V/m² where it is small."]}, "run_times": {"this_property": ["Our DFT code, r²SCAN single point with electric field gradients, 2 runs (10 atoms, 800 eV cutoff): 44 s (968 k-points) and 75 s (1,800 k-points) on 16 vCPUs (AMD EPYC).", "Our DFT code, r²SCAN single point (10 atoms, 384 k-points): 36 s on 4 vCPUs (AMD EPYC).", "Together these used 34 vCPU-minutes."]}}